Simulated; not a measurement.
{"formula": "C12H8MnN2Se3Sn", "space_group": "P-1", "property": "Bader charges", "method": {"name": "r²SCAN+rVV10, with Bader's analysis of the density", "program": "our DFT code", "known_error": "In our tests on over 100 crystals, our DFT code's and VASP's mean charges of an element differed by 0.01 e in the median, and by about 0.3 e at most, in perchlorates, where our DFT code's match a calculation with all the electrons."}, "notes": ["Sites are numbered by element in the order of the structure's list, and are given only where an element's atoms differ by 0.05 e or more.", "A Bader charge is not an oxidation state: in a salt it's usually smaller, and in an alloy it also counts how the atoms share the space.", "Our own script averages the atoms' charges, and gives any maximum of the density on a bond between two like atoms of a non-metal or metalloid to those atoms.", "The values leave out spin–orbit coupling.", "The remaining notes are on the crystal's structure and ground state.", "Without a U, the gap in r²SCAN+rVV10 of a compound with moments on an open d shell can be several times too narrow.", "r²SCAN+rVV10 can choose the wrong magnetic order, or give one to a crystal that really has none."], "structure": {"cell": {"a": 9.719, "b": 10.041, "c": 10.085, "alpha": 117.22, "beta": 112, "gamma": 96.56}, "sites": [["N", "2i", 0.0287, 0.1584, 0.4112], ["N", "2i", 0.1837, 0.3298, 0.7548], ["H", "2i", 0.0892, 0.1276, 0.9953], ["H", "2i", 0.1106, 0.7818, 0.1479], ["H", "2i", 0.1325, 0.8823, 0.8168], ["H", "2i", 0.2277, 0.5197, 0.9843], ["H", "2i", 0.3209, 0.8325, 0.4197], ["H", "2i", 0.4349, 0.4569, 0.1587], ["H", "2i", 0.4633, 0.9894, 0.7345], ["H", "2i", 0.5038, 0.2197, 1.0116], ["Mn", "2i", 0.0156, 0.3878, 0.5866], ["Sn", "2i", 0.3174, 0.5206, 0.458], ["C", "2i", 0.0216, 0.0621, 0.8576], ["C", "2i", 0.0472, 0.9255, 0.7581], ["C", "2i", 0.0888, 0.8879, 0.2218], ["C", "2i", 0.1369, 0.1092, 0.4905], ["C", "2i", 0.1729, 0.9746, 0.4005], ["C", "2i", 0.2198, 0.2008, 0.6728], ["C", "2i", 0.2601, 0.4171, 0.9235], ["C", "2i", 0.2934, 0.9342, 0.4923], ["C", "2i", 0.3363, 0.1558, 0.76], ["C", "2i", 0.372, 0.0212, 0.6655], ["C", "2i", 0.3757, 0.3806, 0.0208], ["C", "2i", 0.4136, 0.2496, 0.939], ["Se", "2i", 0.0949, 0.4828, 0.2047], ["Se", "2i", 0.2272, 0.6357, 0.6779], ["Se", "2i", 0.4107, 0.2844, 0.4298]], "relaxed_in": "r²SCAN+rVV10", "starting_structure": "a measured one from the Crystallography Open Database"}, "values": {"mean_charges_e": {"N": -1.37, "H": 0.09, "Mn": 1.26, "Sn": 1.28, "C": 0.17, "Se": -0.84}, "charges_of_unlike_sites_e": {"C1": -0.01, "C2": 0.55, "C3": -0.02, "C4": 0.51, "C5": 0.0, "C6": 0.52, "C7": 0.58, "C8": -0.03, "C9": 0.0, "C10": -0.02, "C11": -0.01, "C12": -0.03, "Se1": -0.86, "Se2": -0.92, "Se3": -0.75}, "mean_basin_volumes_Å3": {"N": 13.6, "H": 6.7, "Mn": 13.1, "Sn": 20.6, "C": 10.4, "Se": 38.7}}, "ground_state": {"method": "r²SCAN+rVV10", "program": "our DFT code", "energy_above_hull_meV_per_atom": 157, "magnetic_order": "antiferromagnetic"}, "notes_on_the_results": {"notes": ["The basins leave out 6% of the cell, where the density is under 0.001 electrons per bohr³."]}, "run_times": {"this_property": ["Our DFT code, r²SCAN+rVV10 single point with Bader charges (54 atoms, 4×4×4 k-mesh, spin-polarised): 4.8 min on 16 vCPUs (AMD EPYC)."]}}